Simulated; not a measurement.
{"formula": "OsC3O3I2", "space_group": "C2/m", "property": "refractive index and optical absorption", "method": {"name": "r²SCAN+rVV10 by independent particles, moved to HSE06's gap, without excitons, local fields, phonons or spin–orbit coupling", "program": "dft", "known_error": "In our tests on three crystals of molecules or rare-gas atoms the refractive index was 6 to 9% too high, partly because their relaxed cells are denser than the measured ones."}, "notes": ["If p, d or f levels of Os and I form a band edge, spin–orbit coupling mixes them, which can brighten a weak or forbidden transition, though not one that parity forbids, and can shrink the spread between polarisations.", "If this gap lies between the filled and the empty d levels of Os, excitations within that shell can absorb light far below it.", "The onsets rest on HSE06's gap, which is too narrow in such crystals, and leave out excitons, which lower a real edge and so take back much of that error, or reverse it. In our two tests, that gap lay 0.3 and 0.4 eV above the measured edge of absorption.", "Coordinates of k are in the reciprocal axes of the conventional cell.", "The remaining notes are on the crystal's structure and ground state.", "In a crystal of molecules, the gap in r²SCAN+rVV10 was typically 35 to 45% narrower than by G₀W₀ in our tests.", "With spin–orbit coupling a gap in r²SCAN+rVV10 is usually too narrow, so it needn't be nearer the real one than the gap without."], "caution": "Some of these results are doubtful; see the notes after them.", "structure": {"cell": {"a": 10.949, "b": 7.734, "c": 9.567, "beta": 107.82}, "sites": [["Os", "4i", 0.07, 0, 0.2264], ["C", "4i", 0.242, 0, 0.2202], ["C", "8j", 0.0986, 0.1819, 0.365], ["O", "4i", 0.3468, 0, 0.2227], ["O", "8j", 0.1118, 0.2969, 0.4429], ["I", "4g", 0, 0.2411, 0], ["I", "4i", 0.1798, 0, 0.7617]], "relaxed_in": "r²SCAN+rVV10", "starting_structure": "a calculated one from the Materials Project"}, "values": {"refractive_index_at_long_wavelengths": 2.07, "electronic_permittivity": 4.3, "refractive_index_at_589_nm": 2.17, "refractive_index_at_589_nm_by_polarisation": {"along b": 2.12, "at 37° from c": 2.13, "at 19° from a": 2.25}, "birefringence_at_long_wavelengths": 0.092, "birefringence_at_589_nm": 0.132, "abbe_number": 14, "onset_of_direct_absorption_at_1_per_μm_eV": 3.01, "onset_above_band_gap_eV": 0.05, "onset_of_direct_absorption_at_10_per_μm_eV": 4.01, "direct_absorption_at_589_nm_per_μm": 0, "efficiency_of_an_ideal_solar_cell_0.5_μm_thick_by_direct_absorption_percent": 4.3}, "ground_state": {"method": "r²SCAN+rVV10", "program": "dft", "energy_above_hull_meV_per_atom": 39, "magnetic_order": "none"}, "notes_on_the_results": {"notes": ["Every transition is moved up by 0.70 eV, which makes the least direct gap 3.01 eV, as in HSE06. The band gap in HSE06 is 2.96 eV, and without phonons nothing is absorbed between the two.", "The transition across r²SCAN+rVV10's least direct gap, at a point near k = (0, 0.27, 0.5), is weak: its Kane energy 2|p|²/m is 0.17 eV, as a mean over polarisations. The first transition at that point whose mean Kane energy is 1 eV or more lies 2.40 eV higher.", "Some polarisation reaches 1 per μm at 3.01 eV, and at 3.20 eV all of them do, a spread of 0.19 eV. The first polarisation lies at 29° from a and the last along b, 90° apart.", "Up to 10 eV, the mean ε₂, smoothed by 0.1 eV, has 5 peaks, of which the lowest in energy and the most prominent are 0.83 at 3.4 eV, 5.6 at 5.7 eV, 6.9 at 6.5 eV and 6.2 at 7.6 eV.", "Sunlight (AM1.5G) offers 2.1 mA/cm² above the band gap of 2.96 eV, of which a film 500 nm thick on a mirror, with no reflection at its front, absorbs 1.8. With only the radiative loss of a perfect absorber with that gap, a film's efficiency would be 4.3%.", "Spin–orbit coupling, which is left out, narrows the least direct gap by 0.23 eV, and may move the onsets by as much."]}, "run_times": {"this_property": ["HSE06 single point with band energies (18 atoms, 30 k-points, bands at 6 k-points): 24 s on 16 vCPUs (AMD EPYC).", "r²SCAN+rVV10 single point with independent-particle optics (18 atoms, 48 k-points, 24-point k-mesh for the optics, 163 bands, k·p interpolation between the k-points): 90 s on 4 vCPUs (AMD EPYC).", "r²SCAN+rVV10 single point with independent-particle optics (18 atoms, 48 k-points, 1 k-point for the optics, 40 empty bands): 20 s on 16 vCPUs (AMD EPYC).", "Together these used 18 vCPU-minutes."]}}